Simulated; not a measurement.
{"formula": "MgCr5S8", "space_group": "I-4m2", "property": "effective masses", "method": {"name": "r²SCAN without spin–orbit coupling or phonons, as the bare bands' conductivity masses, averaged over each edge's carriers at 300 K", "program": "The DFT code and BoltzTraP2 26.3.1", "known_error": "We have no test on magnets, whose masses depend strongly on the functional."}, "notes": ["A carrier's mass is the harmonic mean over directions.", "The distance to the next band is the least at one k-point, among the states within 0.1 eV of the edge.", "A density-of-states mass is that of one band with both spins which would hold as many carriers.", "The moments are held in their order, which a real crystal may have lost at 300 K. Another order, even of nearly the same energy, can halve or double a heavy mass.", "Coordinates of k are in the reciprocal axes of the conventional cell.", "The remaining notes are on the crystal's structure and ground state.", "r²SCAN can choose the wrong magnetic order, or give one to a crystal that really has none."], "caution": "Some of these results are doubtful; see the notes after them.", "structure": {"cell": {"a": 7.321, "c": 9.638}, "sites": [["Mg", "2a", 0, 0, 0], ["Cr", "2c", 0, 0.5, 0.25], ["Cr", "8i", 0.2509, 0, 0.3752], ["S", "8i", 0.2178, 0, 0.6279], ["S", "8i", 0.2825, 0, 0.1286]], "relaxed_in": "r²SCAN", "starting_structure": "a calculated one from the Alexandria database"}, "values": {"electron_mass_mₑ": 1.7, "electron_masses_by_direction_mₑ": {"in the ab plane": 2.9, "along c": 0.89}, "electron_density_of_states_mass_mₑ": 1.0, "effective_density_of_conduction_states_at_300_K_per_cm3": 2.6e+19, "conduction_bottom_at": "zone-boundary point k = (0, 0, 1)", "distance_to_the_next_conduction_band_of_its_spin_eV": 0.65, "distance_to_the_conduction_bottom_of_the_other_spin_eV": 0.8, "hole_mass_mₑ": 2.3, "hole_masses_by_direction_mₑ": {"in the ab plane": 1.8, "along c": 4.8}, "hole_density_of_states_mass_mₑ": 3.6, "effective_density_of_valence_states_at_300_K_per_cm3": 1.7e+20, "valence_top_at": "near k = (0, 0, 0.26)", "distance_to_the_next_valence_band_of_its_spin_eV": 0.0, "distance_to_the_valence_top_of_the_other_spin_eV": 1.15}, "ground_state": {"method": "r²SCAN", "program": "dft", "energy_above_hull_meV_per_atom": 19, "magnetic_order": "ferromagnetic"}, "notes_on_the_results": {"notes": ["Two bands of one spin meet at the valence top.", "HSE06 puts the valence top at Γ, so the holes' masses may differ from these.", "The gap of these bands, 0.26 eV, is well under HSE06's, 1.25, but HSE06 can overstate the gaps of such compounds, so either may be the nearer.", "The real crystal may be a metal, without these band edges.", "The remaining notes are on the crystal's structure and ground state.", "The crystal's relaxation began in space group F-43m with 14 atoms in the primitive cell, and didn't keep that symmetry.", "The gap depends on the magnetic order: on the k-points of the final runs in r²SCAN, an order with opposed spins at +7.7 meV per Cr has a gap about 0.4 eV wider than the given order's.", "Calculated moments can open a gap as narrow as this crystal's in one that is really a metal, as r²SCAN's do in TaSe₂, though a real gap may also be wider."]}, "run_times": {"this_property": ["r²SCAN single point with band energies, 5 runs (14 atoms, 144 k-points, spin-polarised): from 18 s (bands at 27 k-points) to 78 s (bands at 320 k-points) on 16 vCPUs (AMD EPYC), summing to 4.3 min.", "r²SCAN single point with band energies (14 atoms, 144 k-points, bands at 1 k-point, spin-polarised): 29 s on 4 vCPUs (AMD EPYC).", "BoltzTraP2, band interpolation and Boltzmann transport (14 atoms, 4 bands, 340 irreducible k-points): 4 s on 4 vCPUs (Intel Xeon).", "Together these used 71 vCPU-minutes."]}}